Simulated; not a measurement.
{"formula": "InVMo2O8", "space_group": "P-3m1", "property": "Bader charges", "method": {"name": "r²SCAN+U (U = 1 eV on V and 2.7 eV on Mo), with Bader's analysis of the density", "program": "our DFT code", "known_error": "In our tests on over 100 crystals, our DFT code's and VASP's mean charges of an element differed by 0.01 e in the median, and by about 0.3 e at most, in perchlorates, where our DFT code's match a calculation with all the electrons."}, "notes": ["Sites are numbered by element in the order of the structure's list, and are given only where an element's atoms differ by 0.05 e or more.", "A Bader charge is not an oxidation state: in a salt it's usually smaller, and in an alloy it also counts how the atoms share the space.", "Our own script averages the atoms' charges, and gives any maximum of the density on a bond between two like atoms of a non-metal or metalloid to those atoms.", "The remaining notes are on the crystal's structure and ground state.", "In our tests on oxides, the gap in r²SCAN with a U missed measured ones by 0.5 eV on average, and was about as often too wide as too narrow.", "r²SCAN+U can choose the wrong magnetic order, or give one to a crystal that really has none."], "caution": "The crystal's structure or ground state is in some doubt; see the notes after the results.", "values": {"mean_charges_e": {"In": 0.94, "V": 2.09, "Mo": 2.76, "O": -1.07}, "charges_of_unlike_sites_e": {"O1": -0.96, "O2": -1.11}, "mean_basin_volumes_Å3": {"In": 26.5, "V": 7.8, "Mo": 11.4, "O": 17.4}}, "structure": {"cell": {"a": 5.702, "c": 7.234}, "sites": [["In", "1a", 0, 0, 0], ["V", "1b", 0, 0, 0.5], ["Mo", "2d", "1/3", "2/3", 0.2598], ["O", "2d", "1/3", "2/3", 0.0218], ["O", "6i", 0.162, 0.838, 0.3374]], "relaxed_in": "r²SCAN+U (U = 1 eV on V and 2.7 eV on Mo)", "starting_structure": "a calculated one from the Open Quantum Materials Database"}, "ground_state": {"method": "r²SCAN+U", "program": "our DFT code", "energy_above_hull_meV_per_atom": 193, "magnetic_order": "antiferromagnetic"}, "notes_on_the_results": {"notes": ["The basins leave out 4% of the cell, where the density is under 0.001 electrons per bohr³.", "The remaining notes are on the crystal's structure and ground state.", "In its magnetic order, a distortion shifts atoms by up to 0.02 Å, which is averaged out in the structure that is given."]}, "run_times": {"this_property": ["Our DFT code, r²SCAN+U single point with Bader charges (24 atoms, 144 k-points, spin-polarised): 50 s on 16 vCPUs (AMD EPYC)."]}}